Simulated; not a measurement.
{"property": "binding of a point defect to a dislocation", "host": "Si", "host_structure": "diamond-cubic", "dislocation": "Frank partial of interstitial type", "burgers_vector": "1/3⟨111⟩, 3.14 Å long", "line": "⟨110⟩", "fault_plane": "{111}", "form": "5/7 ring, with every atom fourfold (rings as seen along the line)", "defect": "Tl in place of Si", "series": ["Substitutes for Si, and its vacancy, at the Frank partial of interstitial type in Si, by defect", "Tl in place of Si at the dislocations of Si, by dislocation", "Substitutional Tl at the Frank partial of interstitial type in diamond-cubic elements, by host"], "definition": "The defect's energy in the perfect crystal less that at its best place found at the core, each over the same cell without it, so that a positive value means attraction. The defect is defined by the atoms added and removed, and may take any shape. The main value has the Fermi level at the middle of each method's own gap, and on each side the charge that HSE06 makes stable there, among those found. The cores' own bands keep their filling.", "cell": "A periodic cell of 624 atoms, 15.4 Å long along the line, has two straight dislocations of opposite sign, joined by a ribbon of extrinsic stacking fault. Each lies 19 Å from the nearest other, and the cell was strained to cancel its mean stress, except along the line. One dislocation takes the defect.", "method": "Plane-wave PAW DFT in our DFT code, at 0 K, with no vibrations or spin–orbit coupling. Every run has a cutoff of 330 eV (the middle of its fade, and below the program's default for many elements) and Gaussian smearing of 0.01 eV. r²SCAN relaxed the structures, at its own lattice. The values in HSE06 and a dielectric-dependent r²SCAN hybrid (8.5% exact exchange, which is 1/ε∞ in r²SCAN) are single points on those. Each supercell's energy follows our DFT code's search for lower electronic states, magnetic ones included. The reference is a perfect supercell of 576 atoms with the same length along the line. Forces are under 0.02 eV/Å, at the k-point (¼, ¼, ¼). Charged cells have Kumagai and Oba's correction, with r²SCAN's static permittivity (a mean of 11.7), and the two cells are aligned by the potential at the atoms farthest from the cores. A charge counts only where our own test finds its carriers bound to the defect, and not spread through the cell or along a core. A carrier that only a hybrid's own relaxation would trap is missed.", "search": "At the core the learned potential PET-MAD made 66 relaxations, from unlike sites and from random leaps. At each charge of the main search another learned potential relaxed 46 starts. DFT relaxed 14 structures: the lowest of those and some sites picked for their strain or bonding, and at other charges its own lowest and some with a bond opened. The perfect crystal was searched likewise, with 5 in DFT.", "known_errors": "This kind of calculation missed its small check against measurements. In Si, r²SCAN binds neutral O 44% and neutral B 90% more strongly than measured, and neutral Au 53% more weakly, though measurements average over sites. A weaker check of sites, mostly against images of nitride alloys, passed with 9 of 10: in eight cases in GaN, AlN and diamond (four from one experiment) r²SCAN puts the solute on the observed side of the core, as its size alone would, and in GaN it picks the dislocation that gathers more Al, but not the one that gathers more Mg. Binding energies in other hosts, and the charge levels, are unchecked. In 15 repeats, a cell with 1.8 times the atoms changed r²SCAN's binding by 0.025 eV (3%) on average, and by up to 0.08 eV (20%) for a charged dopant in GaAs. In 5, a longer line changed it by 0.016 eV (1%) on average. In 29 random cases, two searches from different seeds, one twice as wide and neither with exchanges of atoms, gave main values within 0.05 eV in 25. For a vacancy and an interstitial in SiC they differed by 0.6 and 0.7 eV (19 and 66%). In 6 cases the energy at some charge differed by over 0.1 eV, so the other charges and the levels are less sure. On 67 bindings in 14 semiconductors, r²SCAN in VASP differed by 0.024 eV (2%) on average, and at most by 0.18 eV (43%), for Cu in InP. That leaves out five in which VASP ended in another spin state, and those in which it gave no value. In 58 tests of r²SCAN, PBEsol and RPBE on small cells, these settings gave forces within 0.5% of those at 600 eV with the default cores.", "charge": {"at_the_core": 1, "in_the_perfect_crystal": -1}, "binding_energy_eV": {"r²SCAN": 1.17, "HSE06": 1.24, "dielectric-dependent r²SCAN hybrid": 1.16}, "agreement": "All find attraction. They span 0.08 eV, or 7% of their mean size.", "by_charge": {"+3": {"r²SCAN at the core": "leaves holes in a band", "r²SCAN in the perfect crystal": "leaves holes in a band"}, "+1": {"r²SCAN at the core": "4 Si at 2.58–2.90 Å, 0.0 μB", "r²SCAN in the perfect crystal": "4 Si at 2.52–2.60 Å, 0.0 μB", "binding_eV": {"r²SCAN": 1.86, "HSE06": 2.21}}, "0": {"r²SCAN at the core": "4 Si at 2.59–2.76 Å, 1.0 μB", "r²SCAN in the perfect crystal": "4 Si at 2.53–2.59 Å, 1.0 μB", "binding_eV": {"r²SCAN": 1.36, "HSE06": 1.46}}, "−1": {"r²SCAN at the core": "4 Si at 2.58–2.66 Å, 0.0 μB", "r²SCAN in the perfect crystal": "4 Si at 2.53 Å, 0.0 μB", "binding_eV": {"r²SCAN": 1.04, "HSE06": 1.06}}}, "charge_levels": {"about": "Transitions between the charges that count, in eV above the perfect crystal's valence edge, so with no shallow, hydrogen-like ones. HSE06 has only the charges that r²SCAN makes stable, or nearly so, in or near its gap, at the core or in the crystal. The core's are given only within the window in which the clean core stays neutral, as judged by the clean array's bands and by opening a bond to trap two carriers.", "r²SCAN": {"crystal's_gap": 0.77, "in_the_perfect_crystal": {"0/−1": 0.11}, "window": [0.16, 0.42], "at_the_core": "none found", "binding_eV_with_the_Fermi_level_at_the_window's_ends": [1.62, 1.1]}, "HSE06": {"crystal's_gap": 1.15, "in_the_perfect_crystal": {"0/−1": 0.2}, "window": [0.19, 0.8], "at_the_core": {"+1/−1": 0.67}, "binding_eV_with_the_Fermi_level_at_the_window's_ends": [2.0, 1.06]}}, "by_place": {"about": "r²SCAN's binding at each unlike place that it relaxed, with the charge −1 there and in the perfect crystal.", "columns": ["x from the core's middle (Å)", "y", "the clean site's volume (% over the crystal's)", "nearest atoms", "binding (eV)"], "rows": [[-2.8, 2.3, 10.2, "4 Si at 2.58–2.66 Å", 1.04], [-2.9, 0.0, 4.7, "4 Si at 2.59–2.67 Å", 1.01], [-2.0, -1.3, 5.0, "4 Si at 2.59–2.69 Å", 0.9], [0.1, -0.4, -2.9, "5 Si at 2.57–3.10 Å", 0.29], [8.2, 10.2, 0.0, "4 Si at 2.53–2.54 Å", -0.01, "between the dislocations"], [2.8, 0.9, -11.9, "4 Si at 2.50–2.67 Å", -0.74]]}, "structures_in_r²SCAN": {"about": "Of the main states. Atoms are given in Å from the guest, with z along the line, and at the core y normal to {111}. The crystal's nearest neighbours are 2.36 Å apart. A Löwdin charge depends on its basis, and suits only a comparison of the two places.", "clean_core": {"period_ang": 3.85, "in_7.70_ang_of_line": {"rings_of_3_4_5_or_7_atoms": {"5": 4, "7": 6}, "atoms_without_their_four_usual_neighbours": {}}, "shortest_and_longest_bonds_ang": {"Si–Si": [2.26, 2.54]}, "least_and_greatest_bond_angle_deg": [86, 133]}, "at_the_core": {"ang_from_the_core's_middle": 2.5, "side": "away from the extra half-plane (stretched)", "clean_site's_Voronoi_volume_percent_over_the_crystal's": 5.0, "clean_site's_neighbours": {"Si": 4}, "electron's_potential_energy_at_the_clean_site_over_the_far_atoms'_eV": -0.25, "nearest_atoms": "4 Si at 2.58–2.90 Å", "ang_off_its_site": 0.6, "host_atoms_that_moved_over_0.3_bonds": 0, "Lowdin_charge_e": 0.07, "moment_added_to_the_cell_muB": 0.0, "charge_correction_eV": 0.06, "atoms": ["Tl 0.00 0.00 0.00", "Si -1.09 1.47 -1.82", "Si 0.33 -2.56 0.15", "Si -0.44 1.45 2.44", "Si 2.03 1.19 1.70", "Si 2.16 1.04 -2.39", "Si 0.15 0.28 -3.42", "Si 2.56 2.29 -0.33", "Si -2.02 -2.90 0.12", "Si -2.86 0.49 2.10", "Si -3.23 0.51 -1.77", "Si 1.32 -3.34 -1.85", "Si -3.10 -1.93 -1.79", "Si 1.32 -3.30 2.14", "Si -3.04 -1.93 2.06", "Si 3.70 -0.59 1.78"]}, "in_the_perfect_crystal": {"nearest_atoms": "4 Si at 2.53 Å", "ang_off_its_site": 0.0, "host_atoms_that_moved_over_0.3_bonds": 0, "Lowdin_charge_e": -0.22, "moment_added_to_the_cell_muB": 0.0, "charge_correction_eV": 0.06, "atoms": ["Tl 0.00 0.00 0.00", "Si 1.20 -0.85 2.06", "Si 1.20 -0.85 -2.06", "Si -2.39 -0.84 0.00", "Si 0.00 2.53 0.00", "Si 0.02 -0.01 3.88", "Si 0.02 -0.01 -3.88", "Si -2.26 -3.17 0.00", "Si -3.38 -0.01 1.93", "Si -3.38 -0.01 -1.94", "Si -1.11 3.19 1.93", "Si 2.24 3.19 0.00", "Si -1.11 3.19 -1.93", "Si 1.14 -3.17 1.96", "Si 1.14 -3.17 -1.96", "Si 3.37 -0.01 1.96", "Si 3.37 -0.01 -1.96"]}}, "run_times": ["r²SCAN relaxation of the host alone in the dipole's cell, with a search for lower electronic states, in our DFT code (624 atoms): 403 s on 32 vCPUs (AMD EPYC).", "a search of a defect's sites and shapes, with the learned potential PET-MAD, 2 runs (576 to 624 atoms): 245 to 275 s each on 16 vCPUs (AMD EPYC).", "r²SCAN relaxation of the defect in the dipole's cell, with a search for lower electronic states, in our DFT code, 14 runs (624 atoms): 29 to 77 s each on one H100.", "relaxations with a learned potential, and not DFT, 8 runs (576 to 624 atoms): 3 to 12 s each on one shared H100.", "r²SCAN relaxation of the host after the guest has left, in the dipole's cell, with a search for lower electronic states, in our DFT code (624 atoms): 35 s on one H100.", "HSE06 single point of the defect in the dipole's cell, with a search for lower electronic states, in our DFT code, 3 runs (624 atoms): 52 to 57 s each on one H100.", "HSE06 single point of the host alone in the dipole's cell, with a search for lower electronic states, in our DFT code (624 atoms): 51 s on one H200.", "r²SCAN relaxation of carriers that the clean core traps, in the dipole's cell, with a search for lower electronic states, in our DFT code, 2 runs (624 atoms): 420 to 443 s each on 32 vCPUs (AMD EPYC).", "dielectric-dependent r²SCAN hybrid single point of the defect in the dipole's cell, with a search for lower electronic states, in our DFT code (624 atoms): 70 s on one H100.", "dielectric-dependent r²SCAN hybrid single point of the host alone in the dipole's cell, with a search for lower electronic states, in our DFT code (624 atoms): 70 s on one H100.", "r²SCAN relaxation of the host alone in the perfect supercell, with a search for lower electronic states, in our DFT code (576 atoms): 321 s on 32 vCPUs (AMD EPYC).", "r²SCAN relaxation of the defect in the perfect supercell, with a search for lower electronic states, in our DFT code, 5 runs (576 atoms): 27 to 58 s each on one H100.", "HSE06 single point of the defect in the perfect supercell, with a search for lower electronic states, in our DFT code, 3 runs (576 atoms): 47 to 176 s each on one H100.", "HSE06 single point of the host alone in the perfect supercell, with a search for lower electronic states, in our DFT code (576 atoms): 47 s on one H100.", "dielectric-dependent r²SCAN hybrid single point of the defect in the perfect supercell, with a search for lower electronic states, in our DFT code (576 atoms): 61 s on one H100.", "dielectric-dependent r²SCAN hybrid single point of the host alone in the perfect supercell, with a search for lower electronic states, in our DFT code (576 atoms): 56 s on one H200."]}